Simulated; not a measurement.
{"formula": "Li2CdSiS4", "space_group": "Pmn2_1", "property": "band gap", "method": {"name": "HSE06, without phonons or spin–orbit coupling, but for the values that name the coupling", "program": "dft", "known_error": "In our tests on 150 semiconductors to which it gave 1 to 4 eV, HSE06 missed the measured gap by 0.3 eV on average, and was up to about 1 eV too narrow in ionic ones."}, "notes": ["Coordinates of k are in the reciprocal axes of the conventional cell."], "values": {"band_gap_eV": 3.87, "gap_type": "indirect, but nearly direct", "valence_top_at": "zone-boundary point k = (0, 0.5, 0)", "conduction_bottom_at": "Γ", "least_direct_gap_eV": 3.89, "least_direct_gap_at": "Γ", "band_gap_with_spin_orbit_eV": 3.87}, "measured": ["Measured: band gap 3.76 eV (orthorhombic).", "Measured: band gap 3.76 eV."], "structure": {"cell": {"a": 7.662, "b": 6.801, "c": 6.342}, "sites": [["Li", "4b", 0.2457, 0.1702, 0], ["Cd", "2a", 0, 0.3554, 0.4998], ["Si", "2a", 0, 0.6756, 1.0006], ["S", "2a", 0, 0.3761, 0.903], ["S", "2a", 0, 0.6947, 0.3361], ["S", "4b", 0.223, 0.8282, 0.8825]], "relaxed_in": "r²SCAN", "starting_structure": "a calculated one from the Open Quantum Materials Database"}, "ground_state": {"method": "r²SCAN", "program": "dft", "energy_above_hull_meV_per_atom": 0, "band_gap_eV": 3.23, "magnetic_order": "none"}, "notes_on_the_results": {"notes": ["Spin–orbit coupling doesn't change the gap in r²SCAN on this structure, and so is taken not to change HSE06's."]}, "run_times": {"this_property": ["HSE06 single point with band energies (16 atoms, 3×3×3 k-mesh, bands at 8 k-points): 26 s on 16 vCPUs (AMD EPYC).", "r²SCAN+SOC single point with band energies (16 atoms, 36 k-points, with a search for the band edges over many further k-points): 46 s on 16 vCPUs (AMD EPYC).", "Together these used 19 vCPU-minutes.", "Of these, the runs added for a study of the band edges with spin–orbit coupling (methods run: r²SCAN+SOC) used 12 vCPU-minutes.", "A calculation may also rest on runs that weren't added for it."]}}